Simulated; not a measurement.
{"subject": "A step of wet etching: the Si–H bond of Si(SiH₃)(CH₃)(OH)–H, attacked in water by HF₂⁻, with 3 further water molecules", "context": "The cluster is a free molecule that stands for one site of silicon with carbon, with no lattice to hold it. The etchant is met in buffered and dilute HF. Clusters and etchants are crossed systematically, so this needn't be a workable etch, and one step's rate isn't a film's etch rate.", "cluster_smiles": "C[Si:1](O)([SiH3])[H:2]", "etchant_smiles": "[F-:3].F", "numbered_atoms": "1 is the centre, 2 leaves it, and 3 or an atom like it attacks. Protons on N, O, S and halogens are free to move, so the names are of the starting forms.", "total_charge": -1, "method": {"search": "A learned potential (OrbMol-v2), with a correction for the solvent that we fitted to DFT, searched at random for the complexes, intermediates and saddles, with protons passing directly or by way of the other molecules. It kept only paths on which the named etchant breaks the named bond, though a water may bind the centre too, and which leave the cluster's other bonds whole. So an attack by another of the molecules, on another bond or on a capping group may be faster. Most of that search ran on a quicker network that we taught to copy the potential, which then refined the lowest. All structures are closed shells, so no path by way of radicals, or of the solid's own electrons and holes, was searched.", "structures_and_vibrations": "B3LYP-D4 in PySCF, in a C-PCM continuum of water with SMD's radii (but at least 2 Å for metals), then converged the lowest candidates, followed each saddle downhill to both its ends by relaxations in short steps, and gave the vibrations, by differences of its forces. Its basis is def2-SVP on H to F, and def2-TZVP on heavier atoms without the main groups' f functions, with diffuse functions on N, chalcogens and halogens. Every structure, vibration and energy here is from DFT or beyond. ", "energies": "Final energies are single points by PySCF, in the def2-TZVPD basis with density fitting, in SMD's continuum of water at 25 °C, with SMD18's radii for Br and I and at least 2 Å for each metal. Elements past Kr have def2's scalar-relativistic core potentials, and there is no other relativity, no spin–orbit coupling and no counterpoise correction. The second continuum is C-PCM, with 1.2 times the van der Waals radii (1.32 Å for H, and at least 2.4 Å for metals) and no surface tensions. The values in a vacuum are on the same structures. There most ions with two or more negative charges don't bind their last electrons, which only the basis holds in. CCSD(T) is a composite estimate of its basis limit in a vacuum, with ωB97M-V's solvation energy added: Hartree–Fock in quadruple zeta, MP2's correlation extrapolated from triple and quadruple zeta (both by PySCF), and Psi4's DLPNO-CCSD(T) less its local MP2 in triple zeta, with its normal cut-offs, but for a tight one on pairs and looser ones on triples. The bases are jun-cc-pV(n+d)Z for H, B to F and Al to Cl, cc-pwCVnZ for the d block, and aug-cc-pwCVnZ less its highest diffuse shell for the heavier p block, with core potentials from Cu on. The d block's outer cores and the heavier p block's d shells are correlated, and other cores are frozen. On 14 small reactions of ours, the local approximation was 0.014 eV (0.6% of their mean size) from canonical CCSD(T) on average, and at most 0.04 eV (3%), and bound every complex a little too weakly.", "charges_and_bond_orders": "Charges, Wiberg's bond orders (both in intrinsic atomic orbitals) and frontier levels are ωB97M-V's in SMD. Atoms are numbered by their lines in that point's own structure, and angles are in degrees.", "free_energies": "A free energy adds to each method's energy the zero-point and thermal terms of a rigid rotor and harmonic oscillator, with Grimme's free-rotor entropy for soft modes, at 1 mol/L. Each state is the lowest arrangement that was found for it, with no symmetry number or entropy of conformers, so values are for one bond. Changes of conformer and of hydrogen bonds, the moves of protons away from an intermediate's centre or within the reactants' and products' complexes, and a metal's uptake of water are all taken to be fast.", "barriers_and_rates": "The barrier is the largest rise in free energy along the path, from the separate reactants, their complex, or any intermediate that is reached before that rise's top. B3LYP-D4, with estimated thermal terms, judges which minima off the path are so reached. But where such a minimum seemed deep enough to raise the barrier, and its way in lay within about 30 kJ/mol of that top, ωB97M-V at 25 °C settles it for all methods. Every method's barrier is along the path that is lowest by ωB97M-V, which needn't be its own lowest. Rates are Eyring's, with no tunnelling or recrossing. The continuum is that of pure water at 25 °C at every temperature, which is a rough stand-in for a hot or concentrated bath, and its own entropy is counted in the energy. Bringing molecules together costs a gas's entropy here, so a barrier from the separate reactants probably grows too fast with temperature, by roughly 15 kJ/mol in 100 K, and these rates give no reliable activation energy."}, "known_errors": "These calculations missed their check against measurements, in every method. On 31 measured rates of molecules in water, ωB97M-V's barriers are 13 kJ/mol (17%) off on average, which is over a hundredfold in rate. It orders 49 of 53 clearly different pairs of molecules' rates rightly, but its differences are about as far off as the measured ones are large. Against 19 etch rates of Si, Ge and their compounds, each taken as one site's barrier, it's 27 kJ/mol (30%) off, and orders only 16 of 21 clear pairs rightly, so it doesn't predict selectivities. Its 22 activation energies are 30 kJ/mol (51%) too low on average. No molecule tested an oxidation, fluoride's attack on Si, or any bond of Si or Ge but Si–O, and nothing tested HfO₂, ZrO₂, a low-k film or any III–V compound but AlN. For Si–Si and Si–H bonds, ωB97M-V's barriers are 4 kJ/mol (5%) off on average against five etch rates of silicon, in baths with no oxidant. In our own tests, three new searches in place of the one, with an earlier and less thorough way of following them up, moved 102 barriers by 4 kJ/mol (6%) on average, 13 of them by over 10, and by at most 26. Converging and vibrating the structures again in a triple-zeta basis on every atom moved 21 smaller cases' barriers by 1.2 kJ/mol (1.4%) on average, and by at most 4. The forces leave out the grid's response. Adding it, on a finer grid, moved 34 structures' free energies by 0.3 kJ/mol on average (0.4% of a typical barrier), and by at most 3.", "separate_reactants": {"about": "The zero of every level is the cluster alone at 1 mol/L, and the etchant together with its waters at 1 mol/L, each in the continuum. The etchant's waters are arranged as in a further search, for forms with fewer hydrogen bonds, whose softer vibrations lower the free energy. ", "cluster": {"centre": "Si2", "centre's_charge": 1.09, "centre's_neighbours": [{"atoms": "Si2–H8", "group": "H, which leaves", "length_ang": 1.492, "bond_order": 0.89, "charge": -0.19}, {"atoms": "Si2–C1", "group": "CH₃", "length_ang": 1.858, "bond_order": 0.88, "charge": -0.9, "angle_from_the_leaving_atom": 110}, {"atoms": "Si2–O3", "group": "OH", "length_ang": 1.675, "bond_order": 0.73, "charge": -0.91, "hydrogen_bonds_accepted": 0, "angle_from_the_leaving_atom": 109}, {"atoms": "Si2–Si4", "group": "SiH₃", "length_ang": 2.355, "bond_order": 0.94, "charge": 0.32, "angle_from_the_leaving_atom": 109}], "highest_filled_eV": -9.575, "lowest_empty_eV": 0.987}, "etchant_with_its_waters": {"molecules": "HF₂⁻ + 3 H₂O", "highest_filled_eV": -11.33, "imaginary_modes_counted_as_real_per_cm": ["52i"]}}, "mechanism": "associative: the centre takes a new group, and the bond breaks afterwards", "lowest_path_found": [{"point": "the reactants' complex", "molecules": "Si₂CH₈O + HF₂⁻ + 3 H₂O", "free_energy_at_25_C_kJ_per_mol": {"ωB97M-V": 30.4, "PBE0-D3(BJ)": 25.8, "r²SCAN-D4": 21.6, "LC-ωPBE-D3(BJ)": 33.2, "CCSD(T)": 34.4, "ωB97M-V in C-PCM": 27.5}, "energy_without_thermal_terms_by_ωB97M-V_kJ_per_mol": -36.6, "centre": "Si2", "centre's_charge": 1.07, "centre's_neighbours": [{"atoms": "Si2–H5", "group": "H, which leaves", "length_ang": 1.492, "bond_order": 0.89, "charge": -0.19}, {"atoms": "Si2–C1", "group": "CH₃", "length_ang": 1.86, "bond_order": 0.89, "charge": -0.89, "angle_from_the_leaving_atom": 110}, {"atoms": "Si2–O3", "group": "OH", "length_ang": 1.669, "bond_order": 0.73, "charge": -0.88, "hydrogen_bonds_accepted": 2, "angle_from_the_leaving_atom": 109}, {"atoms": "Si2–Si4", "group": "SiH₃", "length_ang": 2.354, "bond_order": 0.95, "charge": 0.33, "angle_from_the_leaving_atom": 109}]}, {"point": "saddle 1", "what": "Between the two ends of its descents, Si2–F7 forms, H18 moves from O8 to F6 and H19 moves from F7 to O8.", "unstable_mode_per_cm": "65i", "that_mode_mostly_changes": ["Si2–F7"], "free_energy_at_25_C_kJ_per_mol": {"ωB97M-V": 68.5, "PBE0-D3(BJ)": 69.8, "r²SCAN-D4": 63.3, "LC-ωPBE-D3(BJ)": 73.0, "CCSD(T)": 78.6, "ωB97M-V in C-PCM": 65.1}, "energy_without_thermal_terms_by_ωB97M-V_kJ_per_mol": 1.9, "centre": "Si2", "centre's_charge": 1.05, "centre's_neighbours": [{"atoms": "Si2–H5", "group": "H, which leaves", "length_ang": 1.478, "bond_order": 0.91, "charge": -0.17}, {"atoms": "Si2–C1", "group": "CH₃", "length_ang": 1.874, "bond_order": 0.86, "charge": -0.89, "angle_from_the_leaving_atom": 116}, {"atoms": "Si2–O3", "group": "OH", "length_ang": 1.735, "bond_order": 0.62, "charge": -0.89, "hydrogen_bonds_accepted": 1, "angle_from_the_leaving_atom": 96}, {"atoms": "Si2–Si4", "group": "SiH₃", "length_ang": 2.339, "bond_order": 0.95, "charge": 0.35, "angle_from_the_leaving_atom": 117}, {"atoms": "Si2–F7", "group": "F", "length_ang": 2.371, "bond_order": 0.15, "charge": -0.7, "hydrogen_bonds_accepted": 1, "angle_from_the_leaving_atom": 77}], "other_changing_bonds": [{"atoms": "F6–H18", "length_ang": 1.062, "bond_order": 0.49}, {"atoms": "F7–H19", "length_ang": 1.384, "bond_order": 0.23}, {"atoms": "O8–H18", "length_ang": 1.313, "bond_order": 0.34}, {"atoms": "O8–H19", "length_ang": 1.049, "bond_order": 0.62}]}, {"point": "intermediate 1", "what": "an adduct", "molecules": "Si₂CH₈OF⁻ + HF + 3 H₂O", "free_energy_at_25_C_kJ_per_mol": {"ωB97M-V": 52.5, "PBE0-D3(BJ)": 54.5, "r²SCAN-D4": 48.8, "LC-ωPBE-D3(BJ)": 57.6, "CCSD(T)": 62.1, "ωB97M-V in C-PCM": 43.3}, "energy_without_thermal_terms_by_ωB97M-V_kJ_per_mol": -15.4, "centre": "Si2", "centre's_charge": 1.11, "centre's_neighbours": [{"atoms": "Si2–H5", "group": "H, which leaves", "length_ang": 1.488, "bond_order": 0.89, "charge": -0.2}, {"atoms": "Si2–C1", "group": "CH₃", "length_ang": 1.884, "bond_order": 0.84, "charge": -0.88, "angle_from_the_leaving_atom": 120}, {"atoms": "Si2–O3", "group": "OH", "length_ang": 1.941, "bond_order": 0.4, "charge": -0.79, "hydrogen_bonds_accepted": 2, "angle_from_the_leaving_atom": 84}, {"atoms": "Si2–Si4", "group": "SiH₃", "length_ang": 2.357, "bond_order": 0.94, "charge": 0.3, "angle_from_the_leaving_atom": 121}, {"atoms": "Si2–F7", "group": "F", "length_ang": 1.779, "bond_order": 0.42, "charge": -0.69, "hydrogen_bonds_accepted": 0, "angle_from_the_leaving_atom": 90}]}, {"point": "saddle 2", "what": "Between the two ends of its descents, Si2–H5 breaks and H18 moves from F7 to H5.", "unstable_mode_per_cm": "424i", "that_mode_mostly_changes": ["Si2–H5", "H5–H18", "F7–H18"], "free_energy_at_25_C_kJ_per_mol": {"ωB97M-V": 69.8, "PBE0-D3(BJ)": 68.1, "r²SCAN-D4": 54.7, "LC-ωPBE-D3(BJ)": 79.1, "CCSD(T)": 78.3, "ωB97M-V in C-PCM": 69.1}, "energy_without_thermal_terms_by_ωB97M-V_kJ_per_mol": 3.1, "centre": "Si2", "centre's_charge": 1.28, "centre's_neighbours": [{"atoms": "Si2–H5", "group": "H, which leaves", "length_ang": 1.765, "bond_order": 0.4, "charge": -0.32}, {"atoms": "Si2–C1", "group": "CH₃", "length_ang": 1.875, "bond_order": 0.83, "charge": -0.9, "angle_from_the_leaving_atom": 90}, {"atoms": "Si2–O3", "group": "OH", "length_ang": 1.701, "bond_order": 0.68, "charge": -0.88, "hydrogen_bonds_accepted": 1, "angle_from_the_leaving_atom": 87}, {"atoms": "Si2–Si4", "group": "SiH₃", "length_ang": 2.343, "bond_order": 0.92, "charge": 0.32, "angle_from_the_leaving_atom": 80}, {"atoms": "Si2–F6", "group": "F", "length_ang": 1.735, "bond_order": 0.45, "charge": -0.63, "hydrogen_bonds_accepted": 1, "angle_from_the_leaving_atom": 174}], "other_changing_bonds": [{"atoms": "H5–H18", "length_ang": 1.08, "bond_order": 0.32}, {"atoms": "F7–H18", "length_ang": 1.085, "bond_order": 0.47}]}, {"point": "the products' complex", "molecules": "Si₂CH₇OF + F⁻ + H₂ + 3 H₂O", "free_energy_at_25_C_kJ_per_mol": {"ωB97M-V": -64.7, "PBE0-D3(BJ)": -56.0, "r²SCAN-D4": -72.5, "LC-ωPBE-D3(BJ)": -54.8, "CCSD(T)": -61.7, "ωB97M-V in C-PCM": -65.8}, "energy_without_thermal_terms_by_ωB97M-V_kJ_per_mol": -114.0, "centre": "Si2", "centre's_charge": 1.47, "centre's_neighbours": [{"atoms": "Si2–H5", "group": "H₂, which leaves", "length_ang": 4.149, "bond_order": 0, "charge": 0.0}, {"atoms": "Si2–C1", "group": "CH₃", "length_ang": 1.848, "bond_order": 0.85, "charge": -0.92}, {"atoms": "Si2–O3", "group": "OH", "length_ang": 1.629, "bond_order": 0.83, "charge": -0.94, "hydrogen_bonds_accepted": 0}, {"atoms": "Si2–Si4", "group": "SiH₃", "length_ang": 2.355, "bond_order": 0.91, "charge": 0.28}, {"atoms": "Si2–F6", "group": "F", "length_ang": 1.653, "bond_order": 0.58, "charge": -0.59, "hydrogen_bonds_accepted": 1}]}], "barrier": {"at_25_C_kJ_per_mol": {"ωB97M-V": 69.8, "PBE0-D3(BJ)": 69.8, "r²SCAN-D4": 63.3, "LC-ωPBE-D3(BJ)": 79.1, "CCSD(T)": 78.6, "ωB97M-V in C-PCM": 69.1}, "range_over_the_methods_kJ_per_mol": 15.8, "that_range_as_percent_of_ωB97M-V's_barrier": 23, "by_ωB97M-V_it_runs": "from the separate reactants to saddle 2", "its_parts_by_ωB97M-V_kJ_per_mol": {"energy_in_a_vacuum": -51.9, "the_continuum": 55.0, "zero_point_energy": 5.4, "thermal_enthalpy": -5.4, "minus_T_times_entropy": 66.8}, "the_same_rise_by_the_structures'_B3LYP-D4_kJ_per_mol": 88.6}, "rates": [{"celsius": 25, "barrier_by_ωB97M-V_kJ_per_mol": 69.8, "log10_of_the_rate_per_second_with_1_mol_per_L_of_etchant": {"ωB97M-V": 0.6, "PBE0-D3(BJ)": 0.6, "r²SCAN-D4": 1.7, "LC-ωPBE-D3(BJ)": -1.1, "CCSD(T)": -1.0, "ωB97M-V in C-PCM": 0.7}, "log10_of_the_dilute_rate_constant_from_the_separate_reactants_by_ωB97M-V_L_per_mol_s": 0.6}, {"celsius": 80, "barrier_by_ωB97M-V_kJ_per_mol": 81.6, "log10_of_the_rate_per_second_with_1_mol_per_L_of_etchant": {"ωB97M-V": 0.8, "PBE0-D3(BJ)": 0.8, "r²SCAN-D4": 1.8, "LC-ωPBE-D3(BJ)": -0.6, "CCSD(T)": -0.5, "ωB97M-V in C-PCM": 0.9}}], "net_reaction": {"about": "That bond's reaction with the neutral reagent, between separate molecules in the continuum with no explicit water, each at 1 mol/L but for water, which is pure. Against eight measured equilibria, ωB97M-V's net reactions are 28 kJ/mol (109%) too favourable for the four in which HF replaces a borate's OH, and 6 (47%) off on average for the rest. Against the NBS tables (Wagman et al., J. Phys. Chem. Ref. Data 11, Suppl. 2, 1982), ωB97M-V in SMD hydrates a lone HF 14 kJ/mol (43%) too weakly, and a water 4 kJ/mol (16%) too strongly, which by itself makes the side with HF too high.", "smiles": "C[SiH](O)[SiH3] + F >> C[Si](O)(F)[SiH3] + [H][H]", "free_energy_at_25_C_kJ_per_mol": {"ωB97M-V": -121.9, "PBE0-D3(BJ)": -111.9, "r²SCAN-D4": -128.1, "LC-ωPBE-D3(BJ)": -116.5, "CCSD(T)": -119.6, "ωB97M-V in C-PCM": -126.5}, "energy_without_thermal_terms_by_ωB97M-V_kJ_per_mol": -118.5}, "starts_in_the_search": 9822, "series": ["Si(SiH₃)(OH)R–H, in which what changes is the group R on the centre", "Si(SiH₃)(CH₃)(OH)–H with each etchant"], "structures_ang": {"the separate cluster": ["C -1.124 0.175 1.415", "Si -0.576 0.082 -0.359", "O -1.131 -1.384 -0.948", "Si 1.766 0.214 -0.574", "H -0.683 -0.644 2.006", "H -2.222 0.112 1.487", "H -0.802 1.132 1.858", "H -1.189 1.190 -1.148", "H -0.926 -1.612 -1.867", "H 2.182 0.013 -1.990", "H 2.265 1.547 -0.134", "H 2.438 -0.826 0.253"], "the reactants' complex": ["C -2.728 -0.129 1.178", "Si -1.839 0.067 -0.444", "O -0.235 0.356 -0.086", "Si -2.005 -1.855 -1.793", "H -2.395 1.230 -1.197", "F 3.853 0.728 -0.468", "F 3.246 0.713 1.736", "O 1.320 -1.265 1.651", "O 1.651 0.426 -1.951", "O 0.944 2.236 1.661", "H -2.609 0.776 1.796", "H -3.805 -0.293 1.006", "H -2.332 -0.991 1.738", "H 0.437 0.403 -0.827", "H -3.421 -2.125 -2.167", "H -1.484 -3.052 -1.075", "H -1.223 -1.701 -3.050", "H 3.575 0.723 0.605", "H 2.056 -0.628 1.764", "H 0.698 -0.782 1.068", "H 2.488 0.565 -1.444", "H 1.579 1.194 -2.539", "H 1.799 1.765 1.760", "H 0.429 1.638 1.079"], "saddle 1": ["C 1.089 0.737 -0.851", "Si -0.451 0.923 0.199", "O 0.187 1.422 1.733", "Si -1.907 2.644 -0.421", "H -1.063 -0.336 0.675", "F 0.855 -2.871 -0.960", "F -1.676 0.175 -1.687", "O -0.933 -2.061 -2.297", "O 1.856 -0.436 2.816", "O 0.818 -2.831 1.807", "H 1.641 1.692 -0.852", "H 1.750 -0.026 -0.409", "H 0.870 0.459 -1.891", "H 0.597 2.299 1.758", "H -1.678 3.104 -1.818", "H -1.747 3.858 0.441", "H -3.338 2.247 -0.298", "H 0.045 -2.502 -1.540", "H -1.265 -1.102 -2.027", "H -1.696 -2.652 -2.216", "H 2.738 -0.266 2.451", "H 1.284 0.282 2.440", "H 0.828 -2.781 0.830", "H 1.196 -1.978 2.117"], "intermediate 1": ["C -1.606 -0.205 1.011", "Si -0.119 -1.360 1.096", "O 0.984 -0.064 0.164", "Si 0.185 -2.942 -0.626", "H 0.888 -1.211 2.182", "F 3.274 -0.579 -0.011", "F -0.945 -2.611 2.054", "O 0.780 2.434 1.201", "O -0.038 0.854 -2.256", "O -0.751 3.178 -0.956", "H -1.724 0.212 -0.001", "H -1.461 0.645 1.698", "H -2.538 -0.718 1.291", "H 0.648 0.186 -0.730", "H 0.621 -2.369 -1.933", "H -1.063 -3.716 -0.898", "H 1.217 -3.956 -0.253", "H 2.190 -0.339 0.061", "H 1.658 2.843 1.179", "H 0.919 1.501 0.885", "H -0.825 0.339 -2.490", "H -0.387 1.693 -1.865", "H -0.230 2.984 -0.136", "H -1.676 3.200 -0.666"], "saddle 2": ["C 0.642 -1.286 -0.499", "Si -0.022 0.373 -1.068", "O -0.864 1.364 0.027", "Si 0.742 1.298 -3.079", "H 1.453 1.156 -0.496", "F -1.538 -0.225 -1.663", "F 2.225 0.968 1.518", "O 0.719 -0.565 3.224", "O -1.852 -0.075 2.208", "O -2.895 -1.807 0.255", "H 0.508 -1.391 0.590", "H 1.720 -1.366 -0.708", "H 0.121 -2.123 -0.989", "H -0.303 2.003 0.489", "H 0.805 2.784 -2.961", "H 2.135 0.830 -3.335", "H -0.056 0.995 -4.304", "H 1.832 1.050 0.509", "H 0.987 -1.485 3.074", "H 1.276 -0.041 2.608", "H -0.989 -0.320 2.614", "H -1.586 0.501 1.456", "H -2.501 -1.334 -0.502", "H -2.555 -1.304 1.030"], "the products' complex": ["C -1.971 2.808 -1.022", "Si -0.841 1.518 -0.333", "O 0.402 1.276 -1.360", "Si -1.930 -0.466 0.320", "H -0.818 -1.884 -2.709", "F -0.209 2.126 1.068", "F 2.282 -0.212 -0.639", "O 1.646 -2.685 -0.162", "O 1.574 -2.045 2.593", "O 2.254 0.594 1.859", "H -2.779 3.038 -0.309", "H -1.415 3.736 -1.236", "H -2.428 2.451 -1.958", "H -0.126 -1.689 -2.458", "H -2.829 -0.935 -0.768", "H -2.763 -0.214 1.528", "H -0.965 -1.550 0.633", "H 1.159 0.648 -1.098", "H 1.874 -1.741 -0.395", "H 0.738 -2.805 -0.480", "H 1.556 -2.385 1.672", "H 1.786 -1.093 2.467", "H 2.313 0.314 0.905", "H 1.490 1.193 1.883"]}, "run_times": ["search by a learned potential (OrbMol-v2) plus a model of solvation (24 atoms): 677 s on 32 vCPUs (AMD EPYC).", "convergence of saddles, with the descents to their ends, by B3LYP-D4 in C-PCM water, in PySCF, 2 runs (24 atoms): 458 to 539 s each on 8 vCPUs (AMD EPYC).", "relaxation of the lowest candidates by B3LYP-D4 in C-PCM water, in PySCF, 3 runs (24 atoms): 280 to 334 s each on 8 vCPUs (AMD EPYC).", "vibrations by B3LYP-D4 in C-PCM water, in PySCF, 5 runs (24 atoms): 393 to 581 s each on 16 vCPUs (AMD EPYC, Intel Xeon).", "search by a learned potential (OrbMol-v2) plus a model of solvation, 3 runs (12 atoms): 20 to 333 s each on 16 vCPUs (AMD EPYC).", "relaxation of the lowest candidates by B3LYP-D4 in C-PCM water, in PySCF, 5 runs (2 to 12 atoms): 12 to 203 s each on 4 vCPUs (AMD EPYC).", "vibrations by B3LYP-D4 in C-PCM water, in PySCF, 5 runs (2 to 12 atoms): 4 to 194 s each on 4 vCPUs (AMD EPYC).", "search by a learned potential (OrbMol-v2) plus a model of solvation, 2 runs (2 atoms): 11 to 13 s each on 4 vCPUs (AMD EPYC).", "def2-TZVPD single points in PySCF, in four functionals in SMD water, and in ωB97M-V also in C-PCM and a vacuum, 10 runs (2 to 24 atoms): 5 to 690 s each on 4 vCPUs (AMD EPYC, Intel Xeon)."]}